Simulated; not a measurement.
{"formula": "BaSrF4", "space_group": "I4_1/amd", "property": "dielectric response", "method": {"name": "r²SCAN perturbation theory, at 0 K", "program": "dft", "known_error": "In our tests against measurements, in r²SCAN, electronic permittivities of main-group and closed-shell compounds were typically 4% too high (65 crystals), and static ones under 20 were 4% off (85, mostly measured at room temperature)."}, "notes": ["The indices and the reflectance, at normal incidence, hold well below the gap and above the vibrations, and the polarisability is by Clausius and Mossotti's relation. A single permittivity is a mean over directions, and the single index and the reflectance follow from the mean electronic permittivity. The principal indices are listed lowest first, and the birefringence is their spread.", "Tensors have x along a and y in the plane of a and b, and a Born tensor is that of the atom at its site's listed position, with a row for each direction of the field.", "The listed frequencies are harmonic, at Γ and transverse, with each degenerate set given once. Stability away from Γ wasn't calculated.", "The remaining notes are on the crystal's structure and ground state.", "The gap of a halide in r²SCAN is typically 25 to 35% too narrow, by our tests."], "structure": {"origin_choice": 2, "cell": {"a": 6.012, "c": 11.922}, "sites": [["Ba", "4a", 0, 0.75, 0.125], ["Sr", "4b", 0, 0.25, 0.375], ["F", "16f", 0.2665, 0, 0]], "relaxed_in": "r²SCAN", "starting_structure": "a calculated one from the Alexandria database"}, "values": {"static_permittivity": 7.3, "electronic_permittivity": 2.22, "ionic_permittivity": 5.07, "refractive_index": 1.49, "principal_refractive_indices": [1.49, 1.492, 1.492], "birefringence": 0.002, "reflectance_below_the_gap": 0.039, "electronic_polarisability_Å3_per_formula_unit": 7.45, "static_permittivity_tensor": [[7.3, 0, 0], [0, 7.3, 0], [0, 0, 7.3]], "electronic_permittivity_tensor": [[2.23, 0, 0], [0, 2.23, 0], [0, 0, 2.22]], "born_charges_e": [{"site": "Ba", "mean": 2.57, "tensor": [[2.58, 0, 0], [0, 2.58, 0], [0, 0, 2.54]]}, {"site": "Sr", "mean": 2.42, "tensor": [[2.42, 0, 0], [0, 2.42, 0], [0, 0, 2.41]]}, {"site": "F", "mean": -1.25, "tensor": [[-1.26, 0, 0], [0, -1.25, 0.07], [0, 0.06, -1.24]]}], "infrared_active_frequencies_cm-1": [115, 148, 183, 198, 200, 227, 272], "permittivity_that_each_adds": [0.02, 0.04, 0.02, 1.65, 3.2, 0.11, 0.02], "other_optical_frequencies_cm-1": [105, 111, 142, 152, 164, 166, 174, 179, 181, 223, 256, 263, 271, 283, 316, 327, 335], "highest_polar_longitudinal_frequency_cm-1": 363}, "ground_state": {"method": "r²SCAN", "program": "dft", "energy_above_hull_meV_per_atom": 14, "magnetic_order": "none"}, "notes_on_the_results": {"notes": ["Of the 5.07 that the ions add to the mean permittivity, 3.20 comes from the vibration at 200 cm⁻¹ (kinetic energy 73% F and 21% Sr) and 1.65 from that at 198 cm⁻¹ (73% F and 20% Sr). The polar vibrations' mean frequency, weighted by what each adds and taken over inverse squares, is 200 cm⁻¹.", "The lowest optical vibration's kinetic energy is 78% Ba and 18% Sr, and the highest one's 100% F.", "The structure's symmetry forbids piezoelectricity."]}, "run_times": {"this_property": ["r²SCAN DFPT Γ-point phonons, permittivity and Born charges with their ground state (12 atoms, 75 k-points, further k-points of its own for the field's response): 17 s on 16 vCPUs (AMD EPYC)."]}}